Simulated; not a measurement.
{"formula": "ZnBeSi2N4", "space_group": "I-4", "property": "point defect", "of": {"defect": "Be on Zn's site"}, "method": {"name": "HSE06 supercell at one k-point, with the atoms held where r²SCAN left them after a search in PBEsol, and corrected for its size", "program": "VASP 6.6.1, with our DFT code for the band gap and the permittivities, and pydefect 0.10.1 for the correction"}, "notes": ["Charges from +2 to −2 were calculated, in a supercell of 96 atoms whose images lie 9.9 Å apart. There, at one mean-value k-point, away from Γ, VASP relaxed 14 defect structures with PBEsol, and then, with r²SCAN, the best at each charge that the defect held. A relaxation stops, often at its first step in the second functional, once it is predicted to gain under 4 meV more in the first or 8 meV in the second, and that gain is counted. One that runs out of steps may have up to 50 meV left. The size correction (after Kumagai and Oba) uses a static permittivity of 8.7 to 9.1 by axis.", "An electron that might trap itself beside it wasn't sought. Only the nearest neighbours are listed, so longer bonds may be left out.", "The remaining notes are on the crystal's structure and ground state.", "The gap in r²SCAN is typically 20 to 30% too narrow, by our tests."], "caution": "Some of these results are doubtful; see the notes after them.", "values": {"host_band_gap_eV": 4.79, "stable_charges": [0], "further_charges_may_be_stable": true, "transition_levels": []}, "structure": {"cell": {"a": 4.24, "c": 8.256}, "sites": [["Zn", "2a", 0, 0, 0], ["Be", "2c", 0, 0.5, 0.25], ["Si", "2b", 0, 0, 0.5], ["Si", "2d", 0, 0.5, 0.75], ["N", "8g", 0.219, 0.2311, 0.6336]], "relaxed_in": "r²SCAN", "starting_structure": "a calculated one from the Open Quantum Materials Database"}, "ground_state": {"method": "r²SCAN", "program": "our DFT code", "energy_above_hull_meV_per_atom": 51, "magnetic_order": "none"}, "notes_on_the_results": {"notes": ["VASP then ran HSE06 on two of the defect's structures and on the perfect cell, with the atoms held. Those are the states that were stable in r²SCAN or might become so, and the hybrid hasn't tested any other charge. The valence-band top is the perfect cell's highest level, moved by r²SCAN's step from its k-point to the true top, and the gap of 4.8 eV is HSE06's by our DFT code.", "The study in r²SCAN has these doubts. At a charge of +1 no opposite charge draws the hole, and the perfect crystal may trap one about as deeply, as it did in about half of our other such cases. So that charge's energy and levels aren't settled. Whether a charge more positive than 0 is stable isn't known, since that turns on an energy that this method can't give. The hybrid ran only on its structures, so a level beside a charge of +1 isn't settled here either.", "The defect is neutral at every Fermi level, with no level found in the gap. No positive state was found to be stable in the gap (though the crossing (+1/0) lies only 0.17 eV inside the valence band). No negative state was found to be stable in the gap.", "Counting from the valence-band top, the study from r²SCAN's energies, in the same gap, has (+1/0) at 0.04 eV. That study's energy at a charge of +1 isn't plain r²SCAN's, whose self-interaction tends to spread a carrier. The trapped hole's energy is taken from its orbital, as calculated in the same structure without that carrier. Not all of that study's levels are settled.", "At a charge of 0, it has 4 N at 1.82 Å, where Zn had 4 N at 1.98 Å.", "HSE06 often makes so wide a gap too narrow, by a few tenths of an eV or, in the widest, by over 2 eV, so levels may lie further from one edge or both than is given, and one just inside the true gap may be missed."], "on_the_method": {"known_error": "This sort of defect wasn't checked systematically, but donors' levels deeper than 0.1 eV were 0.3 eV from measured ones on average, and anion vacancies' 0.5 eV."}}, "run_times": {"this_property": ["Our DFT code, r²SCAN single point (8 atoms, 128 k-points): 6 s on 4 vCPUs (Intel Xeon Platinum 8259CL).", "Our DFT code, HSE06 single point with band energies (8 atoms, 75 k-points, bands at 3 k-points): 19 s on 16 vCPUs (AMD EPYC).", "Our DFT code, r²SCAN single point with band energies (8 atoms, 245 k-points, bands at 4 k-points): 7 s on 4 vCPUs (AMD EPYC).", "Our DFT code, r²SCAN DFPT Γ-point phonons, permittivity and Born charges with their ground state (8 atoms, 128 k-points, further k-points of its own for the field's response): 12 s on 16 vCPUs (AMD EPYC).", "pydefect, finite-size charge corrections, 14 runs: 2 to 4 s each on 4 vCPUs, summing to 34 s.", "Its runs, timed or not, include those on the perfect crystal, and the semilocal search for the defect's structures."]}}